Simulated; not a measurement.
{"formula": "Sc4PdPt2", "space_group": "R-3m", "property": "Bader charges", "method": {"name": "r²SCAN, with Bader's analysis of the density", "program": "our DFT code", "known_error": "In our tests on over 100 crystals, our DFT code's and VASP's mean charges of an element differed by 0.01 e in the median, and by about 0.3 e at most, in perchlorates, where our DFT code's match a calculation with all the electrons."}, "notes": ["A Bader charge is not an oxidation state: in a salt it's usually smaller, and in an alloy it also counts how the atoms share the space.", "Our own script averages the atoms' charges, and gives any maximum of the density on a bond between two like atoms of a non-metal or metalloid to those atoms.", "Electrons between the atoms, as in an electride, count as an atom's unless the density has a maximum there.", "The values leave out spin–orbit coupling."], "values": {"mean_charges_e": {"Sc": 1.6, "Pd": -1.3, "Pt": -2.54}, "mean_basin_volumes_Å3": {"Sc": 11.5, "Pd": 22.4, "Pt": 34.2}}, "structure": {"cell": {"a": 4.606, "c": 22.335}, "sites": [["Sc", "6c", 0, 0, 0.1275], ["Sc", "6c", 0, 0, 0.3781], ["Pd", "3a", 0, 0, 0], ["Pt", "6c", 0, 0, 0.2511]], "relaxed_in": "r²SCAN", "starting_structure": "a calculated one from the Alexandria database"}, "ground_state": {"method": "r²SCAN", "program": "our DFT code", "energy_above_hull_meV_per_atom": 12, "magnetic_order": "none"}, "run_times": {"this_property": ["Our DFT code, r²SCAN single point with Bader charges (7 atoms, 864 k-points): 18 s on 4 vCPUs (AMD EPYC)."]}}